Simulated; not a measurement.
{"formula": "Mn3Co5", "space_group": "Cmmm", "property": "plasma frequency and Fermi velocity", "method": {"name": "r²SCAN", "program": "The DFT code and BoltzTraP2 26.3.1", "known_error": "In our tests on 28 metals, its plasma frequencies missed the measured ones by 13% in the median and were mostly too high, most of all in the magnets Fe and FeSn, at 1.7 and 2.6 times the measured."}, "notes": ["BoltzTraP2 interpolated the bands from 2389 irreducible k-points. The sums over the Fermi surface are at 300 K, without spin–orbit coupling. The plasma frequency is Drude's, unscreened. All electrons are taken to have one mean free path λ, which isn't calculated. Correlations that make electrons heavier are left out.", "These are the figures of the magnetic order that is given, and can change much with that order.", "The remaining notes are on the crystal's structure and ground state.", "r²SCAN puts the magnetic metals Cr, Fe and Co too low in energy beside many of their compounds, so one that has been made can seem unstable, most of all where that element is among its competing phases.", "r²SCAN can give a metal moments that are too large, or that the real one lacks, and can choose the wrong order.", "r²SCAN's large moments on Mn made several metals' volumes over 5% too large in our tests."], "caution": "The crystal's structure or ground state is in some doubt; see the notes after the results.", "values": {"plasma_frequency_eV": 4.03, "rms_fermi_velocity_1e5_m_per_s": 4.15, "resistivity_times_mean_free_path_1e-16_ohm_m2": 15.3, "lowest_plasma_frequency_eV": 3.94, "highest_plasma_frequency_eV": 4.08, "resistivity_times_mean_free_path_along_best_axis_1e-16_ohm_m2": 14.7, "resistivity_times_mean_free_path_along_worst_axis_1e-16_ohm_m2": 15.8, "spin_polarisation_of_current_percent": 87}, "structure": {"cell": {"a": 5.708, "b": 8.066, "c": 4.032}, "sites": [["Mn", "2a", 0, 0, 0], ["Mn", "4j", 0, 0.2455, 0.5], ["Co", "2b", 0.5, 0, 0], ["Co", "4e", 0.25, 0.25, 0], ["Co", "4h", 0.26, 0, 0.5]], "relaxed_in": "r²SCAN", "starting_structure": "a calculated one from the Alexandria database"}, "ground_state": {"method": "r²SCAN", "program": "dft", "energy_above_hull_meV_per_atom": 18, "magnetic_order": "ferromagnetic"}, "notes_on_the_results": {"notes": ["The plasma frequency is 4.08 eV along b, 4.07 along a and 3.94 along c, with a root mean square of 4.03.", "The resistivity times λ is 14.7 × 10⁻¹⁶ Ω m² along a, 15.4 along b and 15.8 along c, with a harmonic mean of 15.3.", "The mean plasma frequency is 3.90 eV for the majority spin and 1.01 eV for the minority spin, which add in squares. In these sums the two spins have 0.34 and 0.08 states per eV and atom, with root-mean-square velocities of 4.48 and 2.33 × 10⁵ m/s. With one relaxation time, the current's spin polarisation is 87%, in favour of the majority spin.", "The remaining notes are on the crystal's structure and ground state.", "The crystal's relaxation moved far from the starting structure."]}, "run_times": {"this_property": ["r²SCAN single point with band energies, 14 runs (8 atoms, 864 k-points, spin-polarised): from 17 s (bands at 144 k-points) to 28 s (bands at 320 k-points) on 16 vCPUs (AMD EPYC), summing to 5.3 min.", "BoltzTraP2, band interpolation and Boltzmann transport, 4 runs (8 atoms): from 16 s (15 bands, 144 irreducible k-points) to 49 s (16 bands, 2,389 irreducible k-points) on 4 vCPUs (AMD EPYC), summing to 1.7 min.", "Together these used 92 vCPU-minutes."]}}